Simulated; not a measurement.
{"series": "A free film of a compound in the phase tetragonal (P4₂/nmc) with (001) faces, 2 layers of cations thick, with its lattice free, bare", "what_changes": "the compound", "about": "These values are gathered from the members' own records, and the series may have further members that aren't given here. A pair of members is compared in the methods that have both. The methods disagree on it if two put it in opposite orders, each by more than any stated margin, and it's otherwise too close to tell if one is within that margin. Signs are counted likewise. A percentage is null where the mean size is within the margin. Agreement between methods doesn't show that they're right.", "quantities": [{"quantity": "the mean surface energy of its two faces, in J/m²", "methods_and_checks": ["Single points, in VASP unless another code is named, on r²SCAN+rVV10 structures that the learned potential PET-MAD searched, at 0 K with static nuclei. One-shot HSE06 is HSE06's energy and levels on r²SCAN+rVV10's orbitals, without self-consistency. r²SCAN+rVV10's bare surface energies, as means over Wulff shapes, against 17 measured on oxides, nearly all by calorimetry on powders: 28% off on average (our mark is 25%), and 7 are too large in size; the changes between them are 79% off (mark 50%), and 37 of 49 go the right way. This missed our marks. The measurements disagree too: monoclinic ZrO2 has 3.45 J/m² by its heat of solution (Radha et al., 2009), and 1.93 by that of adsorbing water (Drazin and Castro, 2015). r²SCAN+rVV10's shifts of the outer atoms, against 18 from diffraction on TiO2, Al2O3, MgO and ZnO: 64% off on average (our mark is 40%), and 12 are too large in size; 16 of 18 have the right sign. This missed our marks. A search with twice the effort, from another seed, found a lower form, by over 0.02 J/m², in 0 of 40 bare films that keep their phase. The largest gain was 0.00 J/m², or 0% of their mean surface energy. The records give the forms so found, but a film with no such start may have missed as much."], "members": [{"member": "HfO2", "r²SCAN+rVV10": 1.016, "r²SCAN": 0.763, "PBEsol": 0.719, "LDA": 0.979, "one-shot HSE06": 0.594, "HSE06": 0.594}, {"member": "ZrO2", "r²SCAN+rVV10": 0.983, "r²SCAN": 0.749, "PBEsol": 0.696, "LDA": 0.962, "one-shot HSE06": 0.588, "HSE06": 0.592}, {"member": "Hf0.5Zr0.5O2", "r²SCAN+rVV10": 0.992, "r²SCAN": 0.749, "PBEsol": 0.702, "LDA": 0.966, "one-shot HSE06": 0.586, "HSE06": 0.588}], "agreement": {"margin": 0.02, "all methods": {"on_each_member's_sign": {"agree": 3, "disagree": 0}, "on_each_pair's_order": {"agree": 0, "disagree": 0, "too_close_to_tell": 3}}, "r²SCAN against r²SCAN+rVV10": {"on_each_member's_sign": {"agree": 3, "disagree": 0}, "on_each_pair's_order": {"agree": 0, "disagree": 0, "too_close_to_tell": 3}, "mean_difference": -0.243, "mean_absolute_difference_as_percent_of_the_mean_size": 24.4, "mean_absolute_difference_in_changes_between_members_as_percent_of_their_mean_size": 57.6}, "PBEsol against r²SCAN+rVV10": {"on_each_member's_sign": {"agree": 3, "disagree": 0}, "on_each_pair's_order": {"agree": 1, "disagree": 0, "too_close_to_tell": 2}, "mean_difference": -0.291, "mean_absolute_difference_as_percent_of_the_mean_size": 29.2, "mean_absolute_difference_in_changes_between_members_as_percent_of_their_mean_size": 30.3}, "LDA against r²SCAN+rVV10": {"on_each_member's_sign": {"agree": 3, "disagree": 0}, "on_each_pair's_order": {"agree": 0, "disagree": 0, "too_close_to_tell": 3}, "mean_difference": -0.028, "mean_absolute_difference_as_percent_of_the_mean_size": 2.8, "mean_absolute_difference_in_changes_between_members_as_percent_of_their_mean_size": 48.5}, "one-shot HSE06 against r²SCAN+rVV10": {"on_each_member's_sign": {"agree": 3, "disagree": 0}, "on_each_pair's_order": {"agree": 0, "disagree": 0, "too_close_to_tell": 3}, "mean_difference": -0.408, "mean_absolute_difference_as_percent_of_the_mean_size": 40.9, "mean_absolute_difference_in_changes_between_members_as_percent_of_their_mean_size": 81.8}, "HSE06 against r²SCAN+rVV10": {"on_each_member's_sign": {"agree": 3, "disagree": 0}, "on_each_pair's_order": {"agree": 0, "disagree": 0, "too_close_to_tell": 3}, "mean_difference": -0.406, "mean_absolute_difference_as_percent_of_the_mean_size": 40.7, "mean_absolute_difference_in_changes_between_members_as_percent_of_their_mean_size": 93.9}}}, {"quantity": "the film's energy over the compound's usual crystal, in meV per cation", "methods_and_checks": ["Single points, in VASP unless another code is named, on r²SCAN+rVV10 structures that the learned potential PET-MAD searched, at 0 K with static nuclei. One-shot HSE06 is HSE06's energy and levels on r²SCAN+rVV10's orbitals, without self-consistency. r²SCAN+rVV10's bare surface energies, as means over Wulff shapes, against 17 measured on oxides, nearly all by calorimetry on powders: 28% off on average (our mark is 25%), and 7 are too large in size; the changes between them are 79% off (mark 50%), and 37 of 49 go the right way. This missed our marks. The measurements disagree too: monoclinic ZrO2 has 3.45 J/m² by its heat of solution (Radha et al., 2009), and 1.93 by that of adsorbing water (Drazin and Castro, 2015). r²SCAN+rVV10's shifts of the outer atoms, against 18 from diffraction on TiO2, Al2O3, MgO and ZnO: 64% off on average (our mark is 40%), and 12 are too large in size; 16 of 18 have the right sign. This missed our marks. A search with twice the effort, from another seed, found a lower form, by over 0.02 J/m², in 0 of 40 bare films that keep their phase. The largest gain was 0.00 J/m², or 0% of their mean surface energy. The records give the forms so found, but a film with no such start may have missed as much."], "members": [{"member": "HfO2", "r²SCAN+rVV10": 933.5, "r²SCAN": 753.0, "PBEsol": 704.9, "LDA": 891.6, "one-shot HSE06": 626.6, "HSE06": 625.7}, {"member": "ZrO2", "r²SCAN+rVV10": 853.5, "r²SCAN": 683.8, "PBEsol": 639.7, "LDA": 831.0, "one-shot HSE06": 570.5, "HSE06": 573.1}, {"member": "Hf0.5Zr0.5O2", "r²SCAN+rVV10": 888.0, "r²SCAN": 712.9, "PBEsol": 668.0, "LDA": 857.4, "one-shot HSE06": 593.9, "HSE06": 595.0}], "agreement": {"margin": 8.0, "all methods": {"on_each_member's_sign": {"agree": 3, "disagree": 0}, "on_each_pair's_order": {"agree": 3, "disagree": 0}}, "r²SCAN against r²SCAN+rVV10": {"on_each_member's_sign": {"agree": 3, "disagree": 0}, "on_each_pair's_order": {"agree": 3, "disagree": 0}, "mean_difference": -175.0, "mean_absolute_difference_as_percent_of_the_mean_size": 19.6, "mean_absolute_difference_in_changes_between_members_as_percent_of_their_mean_size": 13.5}, "PBEsol against r²SCAN+rVV10": {"on_each_member's_sign": {"agree": 3, "disagree": 0}, "on_each_pair's_order": {"agree": 3, "disagree": 0}, "mean_difference": -221.0, "mean_absolute_difference_as_percent_of_the_mean_size": 24.8, "mean_absolute_difference_in_changes_between_members_as_percent_of_their_mean_size": 18.5}, "LDA against r²SCAN+rVV10": {"on_each_member's_sign": {"agree": 3, "disagree": 0}, "on_each_pair's_order": {"agree": 3, "disagree": 0}, "mean_difference": -31.7, "mean_absolute_difference_as_percent_of_the_mean_size": 3.6, "mean_absolute_difference_in_changes_between_members_as_percent_of_their_mean_size": 24.2}, "one-shot HSE06 against r²SCAN+rVV10": {"on_each_member's_sign": {"agree": 3, "disagree": 0}, "on_each_pair's_order": {"agree": 3, "disagree": 0}, "mean_difference": -295.0, "mean_absolute_difference_as_percent_of_the_mean_size": 33.0, "mean_absolute_difference_in_changes_between_members_as_percent_of_their_mean_size": 29.9}, "HSE06 against r²SCAN+rVV10": {"on_each_member's_sign": {"agree": 3, "disagree": 0}, "on_each_pair's_order": {"agree": 3, "disagree": 0}, "mean_difference": -294.0, "mean_absolute_difference_as_percent_of_the_mean_size": 32.9, "mean_absolute_difference_in_changes_between_members_as_percent_of_their_mean_size": 34.2}}}, {"quantity": "the film's gap, in eV", "methods_and_checks": ["Single points, in VASP unless another code is named, on r²SCAN+rVV10 structures that the learned potential PET-MAD searched, at 0 K with static nuclei. One-shot HSE06 is HSE06's energy and levels on r²SCAN+rVV10's orbitals, without self-consistency. The crystals' ionisation energies in HSE06, one-shot or self-consistent, against 9 from photoemission on oxides and GaN: 7% off on average (our mark is 10%), and 3 are too large in size; the changes between them are 71% off (mark 50%), and 24 of 27 go the right way. This missed our marks. A search with twice the effort, from another seed, found a lower form, by over 0.02 J/m², in 0 of 40 bare films that keep their phase. The largest gain was 0.00 J/m², or 0% of their mean surface energy. The records give the forms so found, but a film with no such start may have missed as much. One-shot gaps are wider than self-consistent ones by 10% in TiO2, 32% in CeO2, and within 5% of them in our other compounds that had both."], "members": [{"member": "HfO2", "r²SCAN+rVV10": 5.61, "one-shot HSE06": 6.91, "HSE06": 6.79}, {"member": "ZrO2", "r²SCAN+rVV10": 5.08, "one-shot HSE06": 6.34, "HSE06": 6.22}, {"member": "Hf0.5Zr0.5O2", "r²SCAN+rVV10": 5.31, "one-shot HSE06": 6.58, "HSE06": 6.47}], "agreement": {"margin": 0.05, "all methods": {"on_each_member's_sign": {"agree": 3, "disagree": 0}, "on_each_pair's_order": {"agree": 3, "disagree": 0}}, "one-shot HSE06 against r²SCAN+rVV10": {"on_each_member's_sign": {"agree": 3, "disagree": 0}, "on_each_pair's_order": {"agree": 3, "disagree": 0}, "mean_difference": 1.28, "mean_absolute_difference_as_percent_of_the_mean_size": 23.9, "mean_absolute_difference_in_changes_between_members_as_percent_of_their_mean_size": 7.5}, "HSE06 against r²SCAN+rVV10": {"on_each_member's_sign": {"agree": 3, "disagree": 0}, "on_each_pair's_order": {"agree": 3, "disagree": 0}, "mean_difference": 1.16, "mean_absolute_difference_as_percent_of_the_mean_size": 21.8, "mean_absolute_difference_in_changes_between_members_as_percent_of_their_mean_size": 7.5}}}, {"quantity": "the crystal's ionisation energy through the film's faces, as their mean, in eV", "methods_and_checks": ["Single points, in VASP unless another code is named, on r²SCAN+rVV10 structures that the learned potential PET-MAD searched, at 0 K with static nuclei. One-shot HSE06 is HSE06's energy and levels on r²SCAN+rVV10's orbitals, without self-consistency. The crystals' ionisation energies in HSE06, one-shot or self-consistent, against 9 from photoemission on oxides and GaN: 7% off on average (our mark is 10%), and 3 are too large in size; the changes between them are 71% off (mark 50%), and 24 of 27 go the right way. This missed our marks. A search with twice the effort, from another seed, found a lower form, by over 0.02 J/m², in 0 of 40 bare films that keep their phase. The largest gain was 0.00 J/m², or 0% of their mean surface energy. The records give the forms so found, but a film with no such start may have missed as much. One-shot gaps are wider than self-consistent ones by 10% in TiO2, 32% in CeO2, and within 5% of them in our other compounds that had both."], "members": [{"member": "HfO2", "r²SCAN+rVV10": 8.09, "one-shot HSE06": 8.81, "HSE06": 8.85}, {"member": "ZrO2", "r²SCAN+rVV10": 7.9, "one-shot HSE06": 8.63, "HSE06": 8.66}, {"member": "Hf0.5Zr0.5O2", "r²SCAN+rVV10": 8.0, "one-shot HSE06": 8.72, "HSE06": 8.74}], "agreement": {"margin": 0.05, "all methods": {"on_each_member's_sign": {"agree": 3, "disagree": 0}, "on_each_pair's_order": {"agree": 3, "disagree": 0}}, "one-shot HSE06 against r²SCAN+rVV10": {"on_each_member's_sign": {"agree": 3, "disagree": 0}, "on_each_pair's_order": {"agree": 3, "disagree": 0}, "mean_difference": 0.723, "mean_absolute_difference_as_percent_of_the_mean_size": 9.0, "mean_absolute_difference_in_changes_between_members_as_percent_of_their_mean_size": 5.3}, "HSE06 against r²SCAN+rVV10": {"on_each_member's_sign": {"agree": 3, "disagree": 0}, "on_each_pair's_order": {"agree": 3, "disagree": 0}, "mean_difference": 0.753, "mean_absolute_difference_as_percent_of_the_mean_size": 9.4, "mean_absolute_difference_in_changes_between_members_as_percent_of_their_mean_size": 10.5}}}, {"quantity": "the mean strain of the free lattice, in per cent", "methods_and_checks": ["Single points, in VASP unless another code is named, on r²SCAN+rVV10 structures that the learned potential PET-MAD searched, at 0 K with static nuclei. One-shot HSE06 is HSE06's energy and levels on r²SCAN+rVV10's orbitals, without self-consistency. It hasn't been checked against measurements. A search with twice the effort, from another seed, found a lower form, by over 0.02 J/m², in 0 of 40 bare films that keep their phase. The largest gain was 0.00 J/m², or 0% of their mean surface energy. The records give the forms so found, but a film with no such start may have missed as much."], "members": [{"member": "HfO2", "r²SCAN+rVV10": 0.37}, {"member": "ZrO2", "r²SCAN+rVV10": 0.58}, {"member": "Hf0.5Zr0.5O2", "r²SCAN+rVV10": 0.47}]}]}